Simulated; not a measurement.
{"formula": "Ti3Ni2In3", "space_group": "P-62m", "property": "magnetic ground state among collinear orders", "method": {"name": "r²SCAN", "program": "dft", "known_error": "On metals of V to Ni other than oxides and halides in our tests, it told rightly whether a magnet has a net moment or is an antiferromagnet in 82 of 96, made strong magnets' net moments 14% too large on average, and gave moments to 13 of 22 that have no magnetic order. Its competing phases and elements may have used any of our builds. Put on one zero, their energies agreed within 0.13 meV per atom in nine of ten, but about one magnetic run in fifty ended in another state."}, "notes": ["The moments are spins alone, and a site's is that within a sphere whose radius is about 0.4 of its atom's shortest bond.", "The polarisation is averaged over about 0.1 eV.", "Moments that are too large can reverse the polarisation's sign, as they do in iron.", "In our tests r²SCAN made most magnetic metals' net moments too large, a few by over half. A weak moment can be several times too large, and even a large one may not be real."], "caution": "Some of these results are doubtful; see the notes after them.", "values": {"magnetic_order": "ferromagnetic", "kind_of_order_is_decided_in_this_method": false, "net_moment_μB_per_formula_unit": 1.95, "magnetisation_T": 0.17, "site_moments_μB": {"Ti": 0.33, "Ni": 0.35}, "spin_polarisation_at_fermi_level_percent": 24, "list_of_orders": [{"order": "parallel spins", "energy_meV_per_magnetic_atom": 0}, {"order": "spins opposed in 2/3 of the Ti–Ti pairs at 3.71 Å (0.1 μB on Ni)", "energy_meV_per_magnetic_atom": 4.0}, {"order": "no moments", "energy_meV_per_magnetic_atom": 20}]}, "structure": {"cell": {"a": 7.125, "c": 3.041}, "sites": [["Ti", "3f", 0.4165, 0, 0], ["Ni", "2d", "1/3", "2/3", 0.5], ["In", "3g", 0.7584, 0, 0.5]], "relaxed_in": "r²SCAN", "starting_structure": "a calculated one from the Alexandria database"}, "ground_state": {"method": "r²SCAN", "program": "dft", "energy_above_hull_meV_per_atom": 47}, "notes_on_the_results": {"notes": ["By their coarse meshes of k-points, the list's energies can be several meV off.", "The magnetic order is undecided, since the lowest states are too close to rank with confidence. One of them has a net moment of 1.2 μB per formula unit, and the values are for another. DFT often gives a metal weak moments that the real one lacks, so this one's may not be real.", "This is the lowest state found from ten collinear starts. The list's distances and energies, per Ti or Ni atom, are from rougher runs with fewer k-points, on the structure relaxed from parallel spins."]}}